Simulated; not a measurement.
{"formula": "KDyO2", "space_group": "R-3m", "property": "effective masses", "method": {"name": "r²SCAN without spin–orbit coupling or phonons, as the bare bands' conductivity masses, averaged over each edge's carriers at 300 K", "program": "Our DFT code and BoltzTraP2 26.3.1", "known_error": "We have no test with 4f electrons in the core, and in our tests against HSE06 with spin–orbit coupling, r²SCAN's mean masses were 8% off for the electrons of 12 semiconductors and 13% off for the holes of nine, which were mostly too light."}, "notes": ["A carrier's mass is the harmonic mean over directions.", "The distance to the next band is the least at one k-point, among the states within 0.1 eV of the edge.", "Real 4f levels, which are left out, can lie within the gap, and then take the place of a band edge.", "Coordinates of k are in the reciprocal axes of the conventional cell.", "The remaining notes are on the crystal's structure and ground state.", "Dy is calculated as trivalent, with its 4f electrons held in the core, so their moment and levels are left out. Its PAW file is pslibrary's, regenerated with an added f projector that was set by agreement with VASP.", "The gap in r²SCAN is usually too narrow, but the 4f levels that are left out, above all Pr's and Tb's, can really lie inside a wide gap, and make the real one narrower still."], "structure": {"cell": {"a": 3.453, "c": 18.583}, "sites": [["K", "3a", 0, 0, 0], ["Dy", "3b", 0, 0, 0.5], ["O", "6c", 0, 0, 0.2287]], "relaxed_in": "r²SCAN", "starting_structure": "a calculated one from the Materials Project"}, "values": {"electron_mass_mₑ": 0.67, "electron_masses_by_direction_mₑ": {"in the ab plane": 0.67, "along c": 0.66}, "electron_density_of_states_mass_mₑ": 1.5, "effective_density_of_conduction_states_at_300_K_per_cm3": 4.6e+19, "conduction_bottom_at": "zone-boundary point k = (0, 0.5, 1)", "distance_to_the_next_conduction_band_eV": 2.53, "hole_mass_mₑ": 2.0, "hole_masses_by_direction_mₑ": {"in the ab plane": 1.5, "along c": 7.1}, "hole_density_of_states_mass_mₑ": 4.1, "effective_density_of_valence_states_at_300_K_per_cm3": 2.1e+20, "valence_top_at": "Γ", "distance_to_the_next_valence_band_eV": 0.0}, "ground_state": {"method": "r²SCAN", "program": "our DFT code", "energy_above_hull_meV_per_atom": 0, "magnetic_order_without_4f_moments": "none"}, "notes_on_the_results": {"notes": ["Two bands meet at the valence top, to within 5 meV."]}, "run_times": {"this_property": ["Our DFT code, r²SCAN single point with band energies, 5 runs (4 atoms, 196 k-points): from 8 s (bands at 98 k-points) to 13 s (bands at 320 k-points) on 4 vCPUs (Intel Xeon), summing to 52 s.", "BoltzTraP2, band interpolation and Boltzmann transport (4 atoms, 4 bands, 598 irreducible k-points): 9 s on 4 vCPUs (AMD EPYC).", "Together these used 4.1 vCPU-minutes."]}}